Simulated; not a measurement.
{"series": "Zr*, on the clean faces of conductors", "what_changes": "the face", "about": "These values are gathered from the members' own records, and the series may have further members that aren't given here. A pair of members is compared in the methods that have both. The methods disagree on it if two put it in opposite orders, each by more than any stated margin, and it's otherwise too close to tell if one is within that margin. Signs are counted likewise. A percentage is null where the mean size is within the margin. Agreement between methods doesn't show that they're right.", "quantities": [{"quantity": "the energy of Zr(solid) → Zr*, in eV", "methods_and_checks": ["Plane-wave PAW DFT. rev-vdW-DF2 made the structures and vibrations, from starts that learned potentials proposed, and r²SCAN+rVV10, optB88-vdW and RPBE are single points on those structures. optB88-vdW is close kin to rev-vdW-DF2, so their agreement shows little, and RPBE has no dispersion, so it binds large fragments too weakly. A star marks what is adsorbed. Each fragment is alone in its cell on a clean face, where a film that grows is crowded and rough. Energies are electronic, with no zero-point energy unless they say so. Against 9 binding energies of H, O and small molecules on Ru, Rh and Ir, derived from measurements, the mean absolute error was 0.33 eV (29% of the mean size) in rev-vdW-DF2, 0.49 (43%) in r²SCAN+rVV10, 0.33 (29%) in optB88-vdW and 0.29 (25%) in RPBE. In rev-vdW-DF2, all of them were too strong. RPBE's error is mostly that of NH₃ and two alkanes, which it binds too weakly or not at all. In rev-vdW-DF2, 7 differences between them of over 0.2 eV (0.61 on average) were 25% off, and 100% had the right sign. So rev-vdW-DF2 missed our pass mark (0.2 eV and 25%, with differences under 50% off and 85% right in sign). Trends between faces are barely tested. No measured case had a halogen, a precursor or a large ligand, or was on Mo or a compound."], "members": [{"member": "D0₂₃-ZrAl₃(110)", "rev-vdW-DF2": 0.55, "r²SCAN+rVV10": 0.43, "optB88-vdW": 0.56, "RPBE": 0.34}, {"member": "ZrSi₂(021)", "rev-vdW-DF2": -0.42, "r²SCAN+rVV10": -0.54, "optB88-vdW": -0.37, "RPBE": -0.44}], "agreement": {"margin": 0.05, "all methods but RPBE": {"on_each_member's_sign": {"agree": 2, "disagree": 0}, "on_each_pair's_order": {"agree": 1, "disagree": 0}}, "all methods": {"on_each_member's_sign": {"agree": 2, "disagree": 0}, "on_each_pair's_order": {"agree": 1, "disagree": 0}}, "r²SCAN+rVV10 against rev-vdW-DF2": {"on_each_member's_sign": {"agree": 2, "disagree": 0}, "on_each_pair's_order": {"agree": 1, "disagree": 0}, "mean_difference": -0.12, "mean_absolute_difference_as_percent_of_the_mean_size": 24.7, "mean_absolute_difference_in_changes_between_members_as_percent_of_their_mean_size": 0.0}, "optB88-vdW against rev-vdW-DF2": {"on_each_member's_sign": {"agree": 2, "disagree": 0}, "on_each_pair's_order": {"agree": 1, "disagree": 0}, "mean_difference": 0.03, "mean_absolute_difference_as_percent_of_the_mean_size": 6.2, "mean_absolute_difference_in_changes_between_members_as_percent_of_their_mean_size": 4.1}, "RPBE against rev-vdW-DF2": {"on_each_member's_sign": {"agree": 2, "disagree": 0}, "on_each_pair's_order": {"agree": 1, "disagree": 0}, "mean_difference": -0.115, "mean_absolute_difference_as_percent_of_the_mean_size": 23.7, "mean_absolute_difference_in_changes_between_members_as_percent_of_their_mean_size": 19.6}}}]}